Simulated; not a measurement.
{"formula": "BaCaI4", "space_group": "P2/m", "property": "refractive index and optical absorption", "method": {"name": "r²SCAN+rVV10 by independent particles, moved to HSE06's gap, without excitons, local fields, phonons or spin–orbit coupling", "program": "dft", "known_error": "In our tests on 54 crystals with direct gaps over 1.2 eV, it missed the refractive index measured below the gap by 3% on average, while Abbe numbers were about a quarter too high, and absorption near the edge was often only half the measured."}, "notes": ["Local fields would lower the index and the absorption most for light polarised perpendicular to its layers. In our tests on four layered semiconductors, that index less the one within the layers was 0.2 to 0.6 too high, so a large birefringence may be half the real one, and a small one many times too small or of the wrong sign. If p, d or f levels of I form a band edge, spin–orbit coupling mixes them, which can brighten a weak or forbidden transition, though not one that parity forbids, and can shrink the spread between polarisations.", "The onsets rest on HSE06's gap, which is too narrow in such halides, and leave out excitons, which lower a real edge and so take back part of that error. In our tests on five, that gap lay from 1.5 eV under the measured edge of absorption to 0.3 above it.", "The remaining notes are on the crystal's structure and ground state.", "The gap of a halide in r²SCAN+rVV10 is typically 25 to 35% too narrow, by our tests.", "With spin–orbit coupling a gap in r²SCAN+rVV10 is usually too narrow, so it needn't be nearer the real one than the gap without."], "caution": "Some of these results are doubtful; see the notes after them.", "values": {"refractive_index_at_long_wavelengths": 1.9, "electronic_permittivity": 3.6, "refractive_index_at_589_nm": 1.95, "refractive_index_at_589_nm_by_polarisation": {"nearly perpendicular to the bc plane": 1.93, "along b": 1.96, "at 5° from c": 1.97}, "birefringence_at_long_wavelengths": 0.039, "birefringence_at_589_nm": 0.044, "abbe_number": 23, "onset_of_direct_absorption_at_1_per_μm_eV": 4.82, "onset_above_band_gap_eV": 0.61, "onset_of_direct_absorption_at_10_per_μm_eV": 5.1, "direct_absorption_at_589_nm_per_μm": 0, "efficiency_of_an_ideal_solar_cell_0.5_μm_thick_by_direct_absorption_percent": 0.0}, "structure": {"cell": {"a": 6.923, "b": 4.719, "c": 8.372, "beta": 91.04}, "sites": [["Ba", "1a", 0, 0, 0], ["Ca", "1f", 0, 0.5, 0.5], ["I", "2m", 0.2491, 0, 0.3573], ["I", "2n", 0.2681, 0.5, 0.8079]], "relaxed_in": "r²SCAN+rVV10", "starting_structure": "a calculated one from the Alexandria database"}, "ground_state": {"method": "r²SCAN+rVV10", "program": "dft", "energy_above_hull_meV_per_atom": 70, "magnetic_order": "none"}, "notes_on_the_results": {"notes": ["Every transition is moved up by 0.57 eV, which makes the least direct gap 4.21 eV, as in HSE06. That is also its band gap.", "The transition across r²SCAN+rVV10's least direct gap, at Γ, is weak: its Kane energy 2|p|²/m is 0.16 eV, as a mean over polarisations. The first transition at that point whose mean Kane energy is 1 eV or more lies 0.80 eV higher.", "Direct absorption that is under 1 per μm, but can still matter in a thick piece, begins at the least direct gap of 4.21 eV.", "Some polarisation reaches 1 per μm at 4.61 eV, and at 4.88 eV all of them do, a spread of 0.27 eV. The first polarisation lies at 37° from c and the last at 44° from c, 81° apart.", "Up to 11 eV, the mean ε₂, smoothed by 0.1 eV, has a peak of 7.1 at 7.6 eV.", "Spin–orbit coupling, which is left out, narrows the least direct gap by 0.26 eV, and may move the onsets by as much.", "The remaining notes are on the crystal's structure and ground state.", "Another structure of this formula, one from the Materials Project in space group P2/c, lies 28 meV per atom below the crystal."]}, "run_times": {"this_property": ["HSE06 single point with band energies (6 atoms, 24 k-points, bands at 3 k-points): 9 s on 16 vCPUs (Intel Xeon).", "r²SCAN+rVV10 single point with independent-particle optics (6 atoms, 60 k-points, 30-point k-mesh for the optics, 100 bands, k·p interpolation between the k-points): 56 s on 4 vCPUs (Intel Xeon).", "r²SCAN+rVV10 single point with independent-particle optics (6 atoms, 60 k-points, 1 k-point for the optics, 31 empty bands): 23 s on 4 vCPUs (Intel Xeon).", "Together these used 7.7 vCPU-minutes."]}}